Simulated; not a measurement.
{"formula": "TaSiSe", "space_group": "P4/nmm", "property": "one free layer's structure and bands, and the energy to peel it off the crystal", "method": {"name": "r²SCAN+rVV10", "program": "dft", "known_error": "In our tests its exfoliation energies lay within the wide scatter of measurements for three crystals and 35% under the one measurement for a fourth, and of gapless layers only graphene has been compared, whose work function it put 0.3 eV too low."}, "notes": ["The layer's values leave out spin–orbit coupling.", "The shortest contact between the crystal's layers is Se–Se.", "The layer was relaxed with about 14 Å of vacuum between its images, keeping its symmetry, and wasn't tested for distortions or unstable vibrations. Its cell is converged to about 0.3% by its stress, with any steps made between relaxations in fixed cells.", "The space group and the ground state are the bulk crystal's, as are the sizes of the errors in the later notes, though their warnings about the method hold for the layer too."], "values": {"exfoliation_energy_meV_per_Å2": 27.0, "exfoliation_energy_meV_per_atom": 52, "layer_band_gap_eV": 0.0, "layer_states_at_fermi_level_per_eV_per_atom": 0.36, "layer_work_function_eV": 4.46, "layer_magnetic_order": "none", "layer_thickness_between_outermost_nuclei_Å": 6.48, "layer_strain_when_freed_percent": 0.0, "layer_spacing_in_the_crystal_Å": 9.52, "shortest_contact_between_layers_Å": 3.89}, "structure": {"free_layer": {"layer_group_in_its_standard_setting": "p4/nmm", "cell": {"a": 3.408, "b": 3.408, "gamma": 90.0}, "columns": ["element", "x", "y", "height_Å"], "atoms": [["Ta", 0.5, 0.5, -1.979], ["Ta", 0.0, 0.0, 1.979], ["Si", 0.0, 0.5, 0.0], ["Si", 0.5, 0.0, 0.0], ["Se", 0.0, 0.0, -3.239], ["Se", 0.5, 0.5, 3.239]], "relaxed_in": "r²SCAN+rVV10"}, "bulk_crystal": {"origin_choice": 2, "cell": {"a": 3.408, "c": 9.521}, "sites": [["Ta", "2c", 0.25, 0.25, 0.2078], ["Si", "2a", 0.75, 0.25, 0], ["Se", "2c", 0.25, 0.25, 0.6604]], "relaxed_in": "r²SCAN+rVV10", "starting_structure": "a calculated one from the Alexandria database"}}, "ground_state": {"method": "r²SCAN+rVV10", "program": "dft", "energy_above_hull_meV_per_atom": 70, "magnetic_order": "none"}, "run_times": {"this_property": ["r²SCAN+rVV10 single point, 5 runs (6 atoms): from 12 s (256 k-points, cell with vacuum) to 24 s (256 k-points, spin-polarised, cell with vacuum) on 4 vCPUs (AMD EPYC), summing to 88 s.", "r²SCAN+rVV10 single point (6 atoms, 1,792 k-points): 8 s on 16 vCPUs (AMD EPYC).", "r²SCAN+rVV10 relaxation in a fixed cell, 2 runs (6 atoms, 256 k-points, cell with vacuum): 7 s (3 steps) and 8 s (4 steps) on 16 vCPUs (AMD EPYC).", "r²SCAN+rVV10 single point with band energies (6 atoms, 256 k-points, bands at 120 k-points, cell with vacuum): 9 s on 16 vCPUs (AMD EPYC).", "Together these used 14 vCPU-minutes."]}}